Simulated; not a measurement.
{"formula": "Sc5P4O", "space_group": "I4", "property": "optical response and colour of a metal", "method": {"name": "r²SCAN", "program": "dft", "known_error": "In our tests on 21 metals, its reflectance near 633 nm missed the measured one by 4 percentage points in the median, but by 19 to 28 in copper, TiN and AuAl₂, and in an earlier test by 38 in VN."}, "notes": ["The spectrum is that of independent particles, without local fields or spin–orbit coupling. The free electrons' damping isn't calculated, but taken as 0.1 eV. The transitions between bands are smeared by 0.1 eV, and their lifetimes, which would smooth peaks and dips, are left out.", "A reflectance is a flat surface's at normal incidence, and the colour is that of its mirror reflection in daylight. They and ε are means over polarisations. The film is free-standing and has that mean ε, and the sunlight is AM1.5G. The sphere is far smaller than the wavelength, and a value for a range is a mean over photon energy.", "The lowest plasmon is taken as the first energy at which ε₁ rises through zero with an ε₂ under 2, or under 5 if that zero is sharp. The strongest peak of energy loss can lie far higher."], "values": {"unscreened_plasma_energy_of_free_electrons_eV": 3.19, "least_unscreened_plasma_energy_over_polarisations_eV": 2.94, "polarisation_of_plasmon_and_onset": "along c", "lowest_plasmon_eV": 1.0, "interband_onset_eV": null, "width_of_clear_window_above_plasmon_eV": 0.0, "reflectance_percent": {"450 nm": 38, "550 nm": 37, "633 nm": 37, "650 nm": 37}, "permittivity_at_633_nm": {"ε1": 8.8, "ε2": 10}, "interband_ε2": {"0.5 eV": 11, "0.75 eV": 11, "1 eV": 4.1, "1.25 eV": 2.7, "1.5 eV": 6.2, "2 eV": 10, "3 eV": 11, "5 eV": 8.4}, "colour_CIELAB": {"L*": 67, "a*": 0, "b*": -1, "C*": 1}, "sunlight_absorbed_by_an_opaque_piece_percent": 61, "daylight_through_a_10_nm_film_percent": 38, "width_of_hyperbolic_range_eV": 0.0, "absorption_of_a_small_sphere_in_water_um2_per_um3": {"400 to 700 nm": 12, "700 to 1350 nm": 7.3}, "mean_interband_ε2_from_800_to_2500_nm": 6.5}, "structure": {"cell": {"a": 8.148, "c": 5.275}, "sites": [["Sc", "2a", 0, 0, 0], ["Sc", "8c", 0.0981, 0.2878, 0.4328], ["P", "8c", 0.0957, 0.2996, 0.9328], ["O", "2a", 0, 0, 0.386]], "relaxed_in": "r²SCAN", "starting_structure": "a calculated one from the Alexandria database"}, "ground_state": {"method": "r²SCAN", "program": "dft", "energy_above_hull_meV_per_atom": 84, "magnetic_order": "none"}, "notes_on_the_results": {"notes": ["The free electrons' plasma energy is 3.19 eV (2.9 across c and 3.6 along c). The plasmon is given for light polarised along c, where the crystal conducts best. With the transitions between bands, the lowest plasmon lies at 1.00 eV, where that polarisation's ε₁ rises through zero and ε₂, with the free electrons' part, is 2.3. With such a loss a zero counts only if its width is under a fifth of its energy, and this one's width is 0.14 eV, which depends on the assumed damping. By axis, the lowest plasmons are: none under 8 eV (a zero at 1.08 eV is too damped) across c and 1.00 eV along c.", "Up to 8 eV, the mean ε₂ of the transitions between bands has a local peak of 11 at 3.0 eV. For light polarised along c, the ε₂ of the transitions between bands is already over 1 at 0.3 eV, the lowest energy that is looked at, so no onset is given. It is over 1 at the plasmon, so no clear window, in which it would stay under 1, opens there.", "At 633 nm, depending on the polarisation, it reflects 36% across c and 40% along c, a contrast of 5 points by the unrounded values.", "Between 0.5 and 5 eV, a small sphere of it in water absorbs with its most prominent peak at 0.93 eV, where its cross-section for each volume is 18 μm² per μm³ and ε is −2.6 + 2.9i for the polarisation that absorbs most. By 5 eV that cross-section has risen further, to 48. The sphere's plasmon needs ε₁ near −3.5 and a small ε₂.", "From 6.29 eV to 6.90 eV, ε₁ is negative for one polarisation and positive for another, and that is the widest of several such stretches. But to count as hyperbolic it has to be larger in size than ε₂ in both, and no such range is 0.05 eV wide. Within that stretch it comes nearest at 6.48 eV, where ε is −0.76 + 6.5i across c and 0.55 + 5.4i along c."]}, "run_times": {"this_property": ["r²SCAN single point with independent-particle optics (10 atoms, 360 k-points, 120 bands, k·p interpolation between the k-points): 77 s on 4 vCPUs (AMD EPYC)."]}}